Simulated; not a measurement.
{"series": "The ions of RhClX, in the gas", "what_changes": "the ligand X", "about": "These values are gathered from the members' own records, and the series may have further members that aren't given here. A pair of members is compared in the methods that have both. The methods disagree on it if two put it in opposite orders, each by more than any stated margin, and it's otherwise too close to tell if one is within that margin. Signs are counted likewise. A percentage is null where the mean size is within the margin. Agreement between methods doesn't show that they're right.", "quantities": [{"quantity": "the vertical ionisation energy, in eV", "methods_and_checks": ["Single points in PySCF, in a triple-zeta basis with diffuse functions (quadruple zeta for CCSD(T)), on ωB97X-D3(BJ) structures, with a shared spin–orbit shift and, unless the value is vertical, zero-point energy. A member may never have been made. The check that follows covers only the members that are marked as within it. On 24 measured vertical ionisation energies of transition metals' compounds (d⁰ and d¹⁰ halides and oxides, metallocenes and two carbonyls), ωB97M-V is off by a mean of 0.22 eV (2.3%), which passes the limit of 5% that was set beforehand, as do its trends."], "members": [{"member": "RhHCl (X = H)", "ωB97M-V": 9.41, "PBE0-D3(BJ)": 9.27, "r²SCAN-D4": 9.15, "B2GP-PLYP-D3(BJ)": 9.39, "CCSD(T)": 9.33}, {"member": "RhMeCl (X = Me)", "ωB97M-V": 8.9, "PBE0-D3(BJ)": 8.74, "r²SCAN-D4": 8.57, "B2GP-PLYP-D3(BJ)": 8.94, "CCSD(T)": 8.84}, {"member": "RhFCl (X = F)", "ωB97M-V": 10.81, "PBE0-D3(BJ)": 10.46, "r²SCAN-D4": 10.03, "B2GP-PLYP-D3(BJ)": 10.47, "CCSD(T)": 10.57}, {"member": "RhCl2 (X = Cl)", "ωB97M-V": 10.41, "PBE0-D3(BJ)": 10.0, "r²SCAN-D4": 9.66, "B2GP-PLYP-D3(BJ)": 9.89, "CCSD(T)": 10.14}, {"member": "RhClBr (X = Br)", "ωB97M-V": 10.15, "PBE0-D3(BJ)": 9.73, "r²SCAN-D4": 9.42, "B2GP-PLYP-D3(BJ)": 9.9, "CCSD(T)": 9.9}, {"member": "RhCl(NH2) (X = NH2, amido)", "note": "The methods disagree on the spin of RhCl(NH2): the quartet is lower in PBE0-D3(BJ) and r²SCAN-D4, by up to 0.05 eV. The relaxed RhCl(NH2) is taken as the doublet in every method. In the reference determinant of CCSD(T), RhCl(NH2)⁺ at the neutral's structure is a mixture of spins (⟨S²⟩ is 2.40, against 2.00 for a pure triplet), which makes CCSD(T) and B2GP-PLYP-D3(BJ) less sure.", "ωB97M-V": 9.02, "PBE0-D3(BJ)": 8.79, "r²SCAN-D4": 8.55, "B2GP-PLYP-D3(BJ)": 9.27, "CCSD(T)": 8.91}, {"member": "RhCl(OH) (X = OH, hydroxo)", "ωB97M-V": 10.04, "PBE0-D3(BJ)": 9.69, "r²SCAN-D4": 9.35, "B2GP-PLYP-D3(BJ)": 9.93, "CCSD(T)": 9.88}], "agreement": {"margin": 0.05, "all methods": {"on_each_member's_sign": {"agree": 7, "disagree": 0}, "on_each_pair's_order": {"agree": 17, "disagree": 0, "too_close_to_tell": 4}}, "PBE0-D3(BJ) against ωB97M-V": {"on_each_member's_sign": {"agree": 7, "disagree": 0}, "on_each_pair's_order": {"agree": 19, "disagree": 0, "too_close_to_tell": 2}, "mean_difference": -0.294, "mean_absolute_difference_as_percent_of_the_mean_size": 3.0, "mean_absolute_difference_in_changes_between_members_as_percent_of_their_mean_size": 15.8}, "r²SCAN-D4 against ωB97M-V": {"on_each_member's_sign": {"agree": 7, "disagree": 0}, "on_each_pair's_order": {"agree": 20, "disagree": 0, "too_close_to_tell": 1}, "mean_difference": -0.573, "mean_absolute_difference_as_percent_of_the_mean_size": 5.8, "mean_absolute_difference_in_changes_between_members_as_percent_of_their_mean_size": 28.8}, "B2GP-PLYP-D3(BJ) against ωB97M-V": {"on_each_member's_sign": {"agree": 7, "disagree": 0}, "on_each_pair's_order": {"agree": 18, "disagree": 0, "too_close_to_tell": 3}, "mean_difference": -0.136, "mean_absolute_difference_as_percent_of_the_mean_size": 2.2, "mean_absolute_difference_in_changes_between_members_as_percent_of_their_mean_size": 35.7}, "CCSD(T) against ωB97M-V": {"on_each_member's_sign": {"agree": 7, "disagree": 0}, "on_each_pair's_order": {"agree": 20, "disagree": 0, "too_close_to_tell": 1}, "mean_difference": -0.167, "mean_absolute_difference_as_percent_of_the_mean_size": 1.7, "mean_absolute_difference_in_changes_between_members_as_percent_of_their_mean_size": 11.9}}}, {"quantity": "the adiabatic ionisation energy, in eV", "methods_and_checks": ["Single points in PySCF, in a triple-zeta basis with diffuse functions (quadruple zeta for CCSD(T)), on ωB97X-D3(BJ) structures, with a shared spin–orbit shift and, unless the value is vertical, zero-point energy. A member may never have been made. Each ion has the lowest form that any start reached. Other isomers weren't searched for, and may lie lower. The check that follows covers only the members that are marked as within it. On 23 measured adiabatic ionisation energies of transition metals' compounds (small oxides, carbonyls, Cp compounds and three monofluorides), ωB97M-V is off by a mean of 0.22 eV (2.9%), which passes the limit of 5% that was set beforehand, as do its trends."], "members": [{"member": "RhHCl (X = H)", "note": "RhHCl⁺ has 1 stretched or broken Rh–H bond (3.03 Å) and 1 new Cl–H contact at a bonding distance (1.29 Å). So this value isn't comparable with an intact ion's.", "ωB97M-V": 7.86, "PBE0-D3(BJ)": 8.02, "r²SCAN-D4": 8.33, "B2GP-PLYP-D3(BJ)": 7.96, "CCSD(T)": 8.08}, {"member": "RhMeCl (X = Me)", "ωB97M-V": 8.78, "PBE0-D3(BJ)": 8.62, "r²SCAN-D4": 8.48, "B2GP-PLYP-D3(BJ)": 8.76, "CCSD(T)": 8.71}, {"member": "RhFCl (X = F)", "note": "The methods disagree on the spin of RhFCl⁺: the quintet is lower in r²SCAN-D4, by up to 0.16 eV. The relaxed RhFCl⁺ is taken as the triplet in every method. In r²SCAN-D4 the adiabatic ionisation energy is above the vertical one, by up to 0.17 eV in electronic energy, which a method's own lowest structures and states couldn't give. These are single points on ωB97X-D3(BJ)'s, so at least one of the two values is poor there.", "ωB97M-V": 10.59, "PBE0-D3(BJ)": 10.44, "r²SCAN-D4": 10.23, "B2GP-PLYP-D3(BJ)": 10.44, "CCSD(T)": 10.55}, {"member": "RhCl2 (X = Cl)", "note": "The methods disagree on the spin of RhCl2⁺: the triplet is lower in ωB97M-V, by up to 0.05 eV. The relaxed RhCl2⁺ is taken as the quintet in every method.", "ωB97M-V": 10.34, "PBE0-D3(BJ)": 10.0, "r²SCAN-D4": 9.68, "B2GP-PLYP-D3(BJ)": 9.91, "CCSD(T)": 10.12}, {"member": "RhClBr (X = Br)", "note": "The methods disagree on the spin of RhClBr⁺: the quintet is lower in PBE0-D3(BJ) and r²SCAN-D4, by up to 0.18 eV. The relaxed RhClBr⁺ is taken as the triplet in every method. In r²SCAN-D4 the adiabatic ionisation energy is above the vertical one, by up to 0.20 eV in electronic energy, which a method's own lowest structures and states couldn't give. These are single points on ωB97X-D3(BJ)'s, so at least one of the two values is poor there. Its own record has more doubts.", "ωB97M-V": 9.96, "PBE0-D3(BJ)": 9.81, "r²SCAN-D4": 9.61, "B2GP-PLYP-D3(BJ)": 9.75, "CCSD(T)": 9.78}, {"member": "RhCl(NH2) (X = NH2, amido)", "note": "The methods disagree on the spin of RhCl(NH2): the quartet is lower in PBE0-D3(BJ) and r²SCAN-D4, by up to 0.05 eV. The relaxed RhCl(NH2) is taken as the doublet in every method.", "ωB97M-V": 8.8, "PBE0-D3(BJ)": 8.59, "r²SCAN-D4": 8.41, "B2GP-PLYP-D3(BJ)": 8.84, "CCSD(T)": 8.71}, {"member": "RhCl(OH) (X = OH, hydroxo)", "ωB97M-V": 9.8, "PBE0-D3(BJ)": 9.64, "r²SCAN-D4": 9.37, "B2GP-PLYP-D3(BJ)": 9.58, "CCSD(T)": 9.66}], "agreement": {"margin": 0.05, "all methods": {"on_each_member's_sign": {"agree": 7, "disagree": 0}, "on_each_pair's_order": {"agree": 20, "disagree": 1}}, "PBE0-D3(BJ) against ωB97M-V": {"on_each_member's_sign": {"agree": 7, "disagree": 0}, "on_each_pair's_order": {"agree": 20, "disagree": 0, "too_close_to_tell": 1}, "mean_difference": -0.144, "mean_absolute_difference_as_percent_of_the_mean_size": 2.0, "mean_absolute_difference_in_changes_between_members_as_percent_of_their_mean_size": 13.1}, "r²SCAN-D4 against ωB97M-V": {"on_each_member's_sign": {"agree": 7, "disagree": 0}, "on_each_pair's_order": {"agree": 20, "disagree": 0, "too_close_to_tell": 1}, "mean_difference": -0.289, "mean_absolute_difference_as_percent_of_the_mean_size": 4.5, "mean_absolute_difference_in_changes_between_members_as_percent_of_their_mean_size": 29.6}, "B2GP-PLYP-D3(BJ) against ωB97M-V": {"on_each_member's_sign": {"agree": 7, "disagree": 0}, "on_each_pair's_order": {"agree": 20, "disagree": 0, "too_close_to_tell": 1}, "mean_difference": -0.127, "mean_absolute_difference_as_percent_of_the_mean_size": 1.8, "mean_absolute_difference_in_changes_between_members_as_percent_of_their_mean_size": 18.4}, "CCSD(T) against ωB97M-V": {"on_each_member's_sign": {"agree": 7, "disagree": 0}, "on_each_pair's_order": {"agree": 20, "disagree": 0, "too_close_to_tell": 1}, "mean_difference": -0.0743, "mean_absolute_difference_as_percent_of_the_mean_size": 1.5, "mean_absolute_difference_in_changes_between_members_as_percent_of_their_mean_size": 13.4}}}, {"quantity": "the adiabatic electron affinity, in eV", "methods_and_checks": ["Single points in PySCF, in a triple-zeta basis with diffuse functions (quadruple zeta for CCSD(T)), on ωB97X-D3(BJ) structures, with a shared spin–orbit shift and, unless the value is vertical, zero-point energy. A member may never have been made. Each ion has the lowest form that any start reached. Other isomers weren't searched for, and may lie lower. The check that follows covers only the members that are marked as within it. On 36 measured adiabatic electron affinities of transition metals' compounds (mostly oxides and carbonyls, with only two halides), ωB97M-V is off by a mean of 0.20 eV (9.8%), which passes the limit of 12% that was set beforehand, as do its trends."], "members": [{"member": "RhHCl (X = H)", "ωB97M-V": 2.21, "PBE0-D3(BJ)": 2.18, "r²SCAN-D4": 2.15, "B2GP-PLYP-D3(BJ)": 2.19, "CCSD(T)": 2.2}, {"member": "RhMeCl (X = Me)", "ωB97M-V": 2.14, "PBE0-D3(BJ)": 2.03, "r²SCAN-D4": 2.04, "B2GP-PLYP-D3(BJ)": 2.09, "CCSD(T)": 2.18}, {"member": "RhFCl (X = F)", "ωB97M-V": 2.94, "PBE0-D3(BJ)": 2.8, "r²SCAN-D4": 2.9, "B2GP-PLYP-D3(BJ)": 3.01, "CCSD(T)": 3.01}, {"member": "RhCl2 (X = Cl)", "ωB97M-V": 3.38, "PBE0-D3(BJ)": 3.18, "r²SCAN-D4": 3.18, "B2GP-PLYP-D3(BJ)": 3.46, "CCSD(T)": 3.38}, {"member": "RhClBr (X = Br)", "ωB97M-V": 3.47, "PBE0-D3(BJ)": 3.24, "r²SCAN-D4": 3.23, "B2GP-PLYP-D3(BJ)": 3.53, "CCSD(T)": 3.47}, {"member": "RhCl(NH2) (X = NH2, amido)", "note": "The methods disagree on the spin of RhCl(NH2): the quartet is lower in PBE0-D3(BJ) and r²SCAN-D4, by up to 0.05 eV. The relaxed RhCl(NH2) is taken as the doublet in every method.", "ωB97M-V": 2.41, "PBE0-D3(BJ)": 2.32, "r²SCAN-D4": 2.33, "B2GP-PLYP-D3(BJ)": 2.41, "CCSD(T)": 2.43}, {"member": "RhCl(OH) (X = OH, hydroxo)", "ωB97M-V": 2.62, "PBE0-D3(BJ)": 2.48, "r²SCAN-D4": 2.54, "B2GP-PLYP-D3(BJ)": 2.68, "CCSD(T)": 2.71}], "agreement": {"margin": 0.05, "all methods": {"on_each_member's_sign": {"agree": 7, "disagree": 0}, "on_each_pair's_order": {"agree": 19, "disagree": 0, "too_close_to_tell": 2}}, "PBE0-D3(BJ) against ωB97M-V": {"on_each_member's_sign": {"agree": 7, "disagree": 0}, "on_each_pair's_order": {"agree": 21, "disagree": 0}, "mean_difference": -0.134, "mean_absolute_difference_as_percent_of_the_mean_size": 4.9, "mean_absolute_difference_in_changes_between_members_as_percent_of_their_mean_size": 12.4}, "r²SCAN-D4 against ωB97M-V": {"on_each_member's_sign": {"agree": 7, "disagree": 0}, "on_each_pair's_order": {"agree": 20, "disagree": 0, "too_close_to_tell": 1}, "mean_difference": -0.114, "mean_absolute_difference_as_percent_of_the_mean_size": 4.2, "mean_absolute_difference_in_changes_between_members_as_percent_of_their_mean_size": 13.1}, "B2GP-PLYP-D3(BJ) against ωB97M-V": {"on_each_member's_sign": {"agree": 7, "disagree": 0}, "on_each_pair's_order": {"agree": 21, "disagree": 0}, "mean_difference": 0.0286, "mean_absolute_difference_as_percent_of_the_mean_size": 1.8, "mean_absolute_difference_in_changes_between_members_as_percent_of_their_mean_size": 9.2}, "CCSD(T) against ωB97M-V": {"on_each_member's_sign": {"agree": 7, "disagree": 0}, "on_each_pair's_order": {"agree": 20, "disagree": 0, "too_close_to_tell": 1}, "mean_difference": 0.03, "mean_absolute_difference_as_percent_of_the_mean_size": 1.2, "mean_absolute_difference_in_changes_between_members_as_percent_of_their_mean_size": 7.0}}}, {"quantity": "the peak of the total cross section for ionisation by electrons, in Å²", "methods_and_checks": ["The binary-encounter-Bethe (BEB) model, on PySCF's Hartree–Fock orbitals with its threshold moved to DFT's ionisation energy, or on G₀W₀'s levels from ωB97X-D3(BJ). Both have core potentials beyond Ne. On 1 measured peak cross section of a transition metal's compound, BEB on Hartree–Fock's levels is off by 0.30 Å² (2.0%), but that is too few to judge."], "members": [{"member": "RhHCl (X = H)", "BEB on Hartree–Fock's levels": 9.29, "BEB on G₀W₀'s levels": 10.7}, {"member": "RhMeCl (X = Me)", "BEB on Hartree–Fock's levels": 12.0, "BEB on G₀W₀'s levels": 13.9}, {"member": "RhFCl (X = F)", "BEB on Hartree–Fock's levels": 8.47, "BEB on G₀W₀'s levels": 9.9}, {"member": "RhCl2 (X = Cl)", "BEB on Hartree–Fock's levels": 11.0, "BEB on G₀W₀'s levels": 12.5}, {"member": "RhClBr (X = Br)", "BEB on Hartree–Fock's levels": 11.8, "BEB on G₀W₀'s levels": 13.2}, {"member": "RhCl(NH2) (X = NH2, amido)", "note": "The methods disagree on the spin of RhCl(NH2): the quartet is lower in PBE0-D3(BJ) and r²SCAN-D4, by up to 0.05 eV. The relaxed RhCl(NH2) is taken as the doublet in every method.", "BEB on Hartree–Fock's levels": 11.1, "BEB on G₀W₀'s levels": 13.1}, {"member": "RhCl(OH) (X = OH, hydroxo)", "BEB on Hartree–Fock's levels": 9.5, "BEB on G₀W₀'s levels": 11.4}], "agreement": {"BEB on G₀W₀'s levels against BEB on Hartree–Fock's levels": {"on_each_member's_sign": {"agree": 7, "disagree": 0}, "on_each_pair's_order": {"agree": 21, "disagree": 0}, "mean_difference": 1.65, "mean_absolute_difference_as_percent_of_the_mean_size": 15.8, "mean_absolute_difference_in_changes_between_members_as_percent_of_their_mean_size": 18.9}}}, {"quantity": "the mean static electronic polarisability, in Å³", "methods_and_checks": ["ωB97M-V without its VV10 term, in PySCF, with all electrons in x2c-TZVPPall and diffuse functions. The polarisability is the electronic part alone, from the dipole in small static fields. The check that follows covers only the members that are marked as within it. On 16 measured polarisabilities (of hydrides, halides, three metallocenes and OsO4), ωB97M-V is off by a mean of 0.31 Å³ (3.6%), which passes the limit of 6% that was set beforehand, as do its trends."], "members": [{"member": "RhHCl (X = H)", "ωB97M-V": 7.48}, {"member": "RhMeCl (X = Me)", "ωB97M-V": 9.73}, {"member": "RhFCl (X = F)", "ωB97M-V": 7.0}, {"member": "RhCl2 (X = Cl)", "ωB97M-V": 9.97}, {"member": "RhClBr (X = Br)", "ωB97M-V": 11.5}, {"member": "RhCl(NH2) (X = NH2, amido)", "note": "The methods disagree on the spin of RhCl(NH2): the quartet is lower in PBE0-D3(BJ) and r²SCAN-D4, by up to 0.05 eV. The relaxed RhCl(NH2) is taken as the doublet in every method.", "ωB97M-V": 9.33}, {"member": "RhCl(OH) (X = OH, hydroxo)", "ωB97M-V": 8.26}]}]}